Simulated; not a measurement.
{"formula": "V6NiSi", "space_group": "Pm-3", "property": "magnetic moments under pressure", "method": {"name": "r²SCAN, from cells of slightly less and more volume with the shape and atoms relaxed, at 0 K", "program": "dft", "known_error": "In our tests of r²SCAN on three strongly magnetic metals, the net moment's fall with pressure was within 12% of the measured one in two of them, but three times too small in YFe₂, and in 29 crystals whose d ln m/d ln V was 1 or more, another meta-GGA found no magnetic order in half, and typically differed by a factor of two in the rest."}, "caution": "The crystal's structure or ground state is in some doubt; see the notes after the results.", "values": {"log_moment_slope_with_log_volume": 1.38, "hydrostatic_bulk_modulus_GPa": 206}, "structure": {"cell": {"a": 4.66}, "sites": [["V", "6f", 0.2481, 0, 0.5], ["Ni", "1a", 0, 0, 0], ["Si", "1b", 0.5, 0.5, 0.5]], "relaxed_in": "r²SCAN", "starting_structure": "a calculated one from the Open Quantum Materials Database"}, "ground_state": {"method": "r²SCAN", "program": "dft", "energy_above_hull_meV_per_atom": 26, "magnetic_order": "ferromagnetic"}, "notes_on_the_results": {"notes": ["With 2% less and more volume (steps of 0.02 in ln V), and the shape and atoms relaxed, in the same magnetic order, the pressure changes by +4.30 and −3.95 GPa, which is a bulk modulus of 206 GPa.", "The integral of the spin density's size, which is 0.36 μB per atom, changes by −2.65% when squeezed and by +2.86% when stretched, so d ln m/d ln V is 1.38. The net moment changes by −0.070 and +0.075 μB per formula unit.", "The remaining notes are on the crystal's structure and ground state.", "DFT often gives a metal weak moments that the real one lacks, so this one's may not be real."]}, "run_times": {"this_property": ["r²SCAN relaxation in a fixed cell, 3 runs (8 atoms, 864 k-points, spin-polarised): from 9 s (1 step) to 22 s (3 steps) on 16 vCPUs (Intel Xeon), summing to 47 s."]}}